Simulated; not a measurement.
{"formula": "PuSb4O12", "space_group": "Im-3", "property": "electric field gradients and quadrupole couplings", "method": {"name": "r²SCAN+U (U = 1 eV on Pu)", "program": "dft", "known_error": "In our tests on 74 crystals, none a known magnet or with a U, 83 quadrupole couplings lay typically 10% from the measured ones, but small ones can be far off, and in four salts with nearly degenerate d orbitals Fe's Mössbauer splittings were mostly 1.6 to 3 times too large."}, "notes": ["The gradients are for atoms at rest. Vzz is the tensor's principal value of largest size. A coupling is the size of eQVzz/h, for the isotope's tabulated quadrupole moment Q (Stone, IAEA, INDC(NDS)-0833, 2021).", "Spin–orbit coupling is left out, which can move the gradients at and beside Pu and Sb. In our tests it moved some heavy elements' by next to nothing, and Bi's in Bi₂Se₃ by over half.", "The gradients are those of the magnetic state, whose order, uneven filling of the orbitals or slight distortion can give a site a gradient or an asymmetry that the structure's symmetry forbids. Where it makes a site's atoms differ, the largest is given. An NQR line leaves out the hyperfine field of that order, which would split it.", "The remaining notes are on the crystal's structure and ground state.", "r²SCAN+U can choose the wrong magnetic order, or give one to a crystal that really has none."], "caution": "The crystal's structure or ground state is in some doubt; see the notes after the results.", "values": {"sites": {"Pu": {"Vzz_1e21_V_per_m2": 0.0}, "Sb": {"Vzz_1e21_V_per_m2": -5.46, "asymmetry": 0.0, "Vzz_axis": "along ⟨111⟩", "isotope": "121Sb", "quadrupole_coupling_size_MHz": 71.7, "highest_NQR_line_MHz": 21.5}, "O": {"Vzz_1e21_V_per_m2": 11.8, "asymmetry": 0.49, "isotope": "17O", "quadrupole_coupling_size_MHz": 7.33, "highest_NQR_line_MHz": 2.11}}}, "structure": {"cell": {"a": 7.607}, "sites": [["Pu", "2a", 0, 0, 0], ["Sb", "8c", 0.25, 0.25, 0.25], ["O", "24g", 0, 0.1866, 0.2734]], "relaxed_in": "r²SCAN+U (U = 1 eV on Pu)", "starting_structure": "a calculated one from the Alexandria database"}, "ground_state": {"method": "r²SCAN+U", "program": "dft", "energy_above_hull_meV_per_atom": 2, "magnetic_order": "ferromagnetic", "kind_of_order_is_decided_in_this_method": false}, "notes_on_the_results": {"notes": ["Among the atoms of Sb, Vzz lies along 4 different directions.", "By Löwdin's projections, Sb's p orbital along the axis of Vzz holds 0.57 electrons, and the two across it 0.56 each on average. These counts move charge from anions to cations, so they compare only between sites with like neighbours, and to about 0.03 electron. In our tests an imbalance of under 0.2 electron followed the gradient poorly.", "The remaining notes are on the crystal's structure and ground state.", "The ground state's moments on plutonium are the spins alone, without the orbital moments that spin–orbit coupling brings. The real moments on plutonium, and their order, may be quite different, or they may vanish.", "The magnetic order is undecided, since the lowest states are too close to rank with confidence.", "The electrons with a U may settle in several states, and this is the lowest that a search found in this cell."]}, "run_times": {"this_property": ["r²SCAN+U single point with electric field gradients (17 atoms, 6×6×6 k-mesh, spin-polarised): 23 s on 4 vCPUs (AMD EPYC).", "r²SCAN+U single point (17 atoms, 6×6×6 k-mesh, spin-polarised): 53 s on 4 vCPUs (Intel Xeon).", "Together these used 5.1 vCPU-minutes."]}}